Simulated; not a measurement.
{"formula": "La2Au2Zn", "space_group": "P4/mbm", "property": "electric field gradients and quadrupole couplings", "method": {"name": "r²SCAN", "program": "dft", "known_error": "These runs use's own PAW data, which differ from the ground state's."}, "notes": ["The gradients are for atoms at rest. Vzz is the tensor's principal value of largest size. A coupling is the size of eQVzz/h, for the isotope's tabulated quadrupole moment Q (Stone, IAEA, INDC(NDS)-0833, 2021).", "Spin–orbit coupling is left out, which can move the gradients at and beside Au. In our tests it moved some heavy elements' by next to nothing, and Bi's in Bi₂Se₃ by over half."], "caution": "Some of these results are doubtful; see the notes after them.", "values": {"sites": {"La": {"Vzz_1e21_V_per_m2": 2.78, "asymmetry": 0.07, "isotope": "139La", "quadrupole_coupling_size_MHz": 13.9, "highest_NQR_line_MHz": 2.97}, "Au": {"Vzz_1e21_V_per_m2": 22.2, "asymmetry": 0.17, "Vzz_axis": "along c", "isotope": "197Au", "quadrupole_coupling_size_MHz": 293, "highest_NQR_line_MHz": 147}, "Zn": {"Vzz_1e21_V_per_m2": 2.27, "asymmetry": 0.0, "isotope": "67Zn", "quadrupole_coupling_size_MHz": 6.69, "highest_NQR_line_MHz": 2.01}}}, "structure": {"cell": {"a": 8.032, "c": 4.009}, "sites": [["La", "4g", 0.1755, 0.6755, 0], ["Au", "4h", 0.3721, 0.8721, 0.5], ["Zn", "2b", 0, 0, 0.5]], "relaxed_in": "r²SCAN", "starting_structure": "a calculated one from the Alexandria database"}, "ground_state": {"method": "r²SCAN", "program": "dft", "energy_above_hull_meV_per_atom": 84, "magnetic_order": "none"}, "notes_on_the_results": {"notes": ["By Löwdin's projections in the DFT code, Au's d orbitals hold 9.57 electrons, and dxy + dx²−y² − (dxz + dyz)/2 − dz² is +0.02, with z along the axis of Vzz. These counts move charge from anions to cations, so they compare only between sites with like neighbours, and to about 0.03 electron. A positive imbalance makes Vzz more positive, but uneven p orbitals, which aren't counted, often outweigh it.", "The gradient at Au is less sure than the known error says. Those of linear gold(I) were 11 to 38% too small, and those of square-planar gold(III) up to 1.9 mm/s off, most of all where the measured one is near zero.", "At La and Zn, a coarser mesh of k-points may change the gradient by up to a quarter, or by 0.04 × 10²¹ V/m² where it is small."]}, "run_times": {"this_property": ["r²SCAN single point with electric field gradients (10 atoms, 1,536 k-points): 2.4 min on 4 vCPUs (Intel Xeon).", "r²SCAN single point with electric field gradients on a coarser k-mesh as a check (10 atoms, 704 k-points): 94 s on 4 vCPUs (Intel Xeon).", "r²SCAN single point (10 atoms, 350 k-points): 34 s on 4 vCPUs (Intel Xeon).", "Together these used 18 vCPU-minutes."]}}